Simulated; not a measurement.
{"formula": "C18H26CuN4O4", "space_group": "P-1", "property": "orbital make-up of the electronic states", "method": {"name": "r²SCAN+rVV10, with Löwdin's projections of the states", "program": "our DFT code", "known_error": "In our tests on 61 crystals, our DFT code and VASP agreed within 0.05 eV on a centre and 1 point on a share nine times in ten, but another choice of orbitals often changes a share by 10 to 60% of itself, and typically moves a centre by 0.1 eV, or by 0.3 for an early metal's d and 0.7 for a metal's p."}, "notes": ["Our DFT code projects the states on free atoms' orbitals, made orthogonal by Löwdin's method, and our own script averages over energy, so counts and shares are approximate.", "A shell's centre is the mean energy of the middle 80% of its filled states, over all its element's atoms, and its marks are the means around their 10% and 90% points. Its count includes its share of the bonds, so a formally empty shell has one too.", "What a shell has below the lowest energy that is counted, as in the 2s bands of N, O and F, is left out, so its count can be short.", "Energies are from the valence-band top, and states are counted down to −12 eV. A shell may have gaps between its marks, so its centre is a mean and needn't be a level. Weight in a distant band can pull a mark far out, and the centre too.", "The shares of the highest filled and the lowest empty state are means over any states that are degenerate with them. Those within 0.3 eV can differ, since a flatter band nearby can outweigh that state.", "The rest of the states lies in shells that aren't named, such as most elements' outer s, or in no orbital, as between the atoms. Most metals' empty p shells aren't projected on, so their neighbours' counts and shares take in part of that weight.", "The remaining notes are on the crystal's structure and ground state.", "r²SCAN binds monovalent Cu in oxides too weakly against divalent Cu and the metal, by about 0.1 eV for each Cu atom in our test against measurement. So it makes Cu₂O unstable against CuO and Cu, though the real one is stable.", "Without a U, the gap in r²SCAN+rVV10 of a compound with moments on an open d shell can be several times too narrow.", "r²SCAN+rVV10 can choose the wrong magnetic order, or give one to a crystal that really has none."], "caution": "The crystal's structure or ground state is in some doubt; see the notes after the results.", "values": {"filled_shells": {"N 2p": {"electrons_per_atom": 3.3, "centre_eV": -5.14, "lower_mark_eV": -9.3, "upper_mark_eV": -0.6}, "H 1s": {"electrons_per_atom": 0.7, "centre_eV": -5.93, "lower_mark_eV": -9.4, "upper_mark_eV": -3.6}, "Cu 3d": {"electrons_per_atom": 9.3, "centre_eV": -2.2, "lower_mark_eV": -4.5, "upper_mark_eV": -0.9}, "C 2p": {"electrons_per_atom": 2.8, "centre_eV": -5.68, "lower_mark_eV": -9.2, "upper_mark_eV": -2.4}, "O 2p": {"electrons_per_atom": 4.7, "centre_eV": -3.68, "lower_mark_eV": -7.5, "upper_mark_eV": -1.0}}, "shares_within_0.3_eV_of_the_valence_band_top_percent": {"Cu 3d": 32, "O 2p": 32, "N 2p": 19, "C 2p": 7, "H 1s": 2, "the rest": 9}, "shares_within_0.3_eV_of_the_conduction_band_bottom_percent": {"Cu 3d": 58, "O 2p": 19, "N 2p": 11, "C 2p": 3, "H 1s": 1, "the rest": 8}, "shares_of_the_highest_filled_state_percent": {"O 2p": 32, "Cu 3d": 32, "N 2p": 19, "C 2p": 7, "H 1s": 2, "the rest": 8}, "shares_of_the_lowest_empty_state_percent": {"Cu 3d": 58, "O 2p": 18, "N 2p": 11, "C 2p": 3, "H 1s": 2, "the rest": 8}, "other_spins_edge_below_the_valence_band_top_eV": 0.32, "other_spins_edge_above_the_conduction_band_bottom_eV": 1.42, "top_and_bottom_have_opposite_spins": true}, "structure": {"cell": {"a": 7.896, "b": 7.425, "c": 7.912, "alpha": 93.67, "beta": 99.73, "gamma": 92.12}, "sites": [["N", "2i", 0.1714, 0.8474, 0.9085], ["N", "2i", 0.4648, 0.4728, 0.275], ["H", "2i", -0.0255, 0.6195, 0.4092], ["H", "2i", 0.044, 0.6093, 0.9429], ["H", "2i", 0.0522, 0.1703, 0.4832], ["H", "2i", 0.1553, 0.7452, 0.5371], ["H", "2i", 0.2465, 0.4103, 0.8402], ["H", "2i", 0.2293, 0.335, 0.1649], ["H", "2i", 0.2227, 0.4934, 0.3416], ["H", "2i", 0.3116, 0.2806, 0.3752], ["H", "2i", 0.3233, 0.0667, 0.8693], ["H", "2i", 0.3817, 0.2874, 0.6644], ["H", "2i", 0.406, 0.7242, 0.376], ["H", "2i", 0.4511, 0.1073, 0.2307], ["H", "2i", 0.4444, 0.7248, 0.1623], ["Cu", "1a", 0, 0, 0], ["C", "2i", 0.0348, 0.7534, 0.4484], ["C", "2i", 0.0627, 0.8549, 0.2957], ["C", "2i", 0.1557, 0.6659, 0.8993], ["C", "2i", 0.2721, 0.5545, 0.8414], ["C", "2i", 0.2986, 0.3909, 0.2903], ["C", "2i", 0.3126, 0.9207, 0.8603], ["C", "2i", 0.4194, 0.6304, 0.7879], ["C", "2i", 0.4384, 0.8216, 0.8031], ["C", "2i", 0.5153, 0.3314, 0.7132], ["O", "2i", 0.045, 0.1855, 0.8447], ["O", "2i", 0.179, 0.9747, 0.3087]], "relaxed_in": "r²SCAN+rVV10", "starting_structure": "a measured one from the Crystallography Open Database"}, "ground_state": {"method": "r²SCAN+rVV10", "program": "our DFT code", "energy_above_hull_meV_per_atom": 159, "magnetic_order": "ferromagnetic", "kind_of_order_is_decided_in_this_method": false}, "notes_on_the_results": {"notes": ["The remaining notes are on the crystal's structure and ground state.", "Its volume ends 7% smaller than in the measured structure from which it began. The calculation leaves out thermal and zero-point expansion.", "The magnetic order is undecided, since the lowest states are too close to rank with confidence. The spins lie 7.4 Å or more apart and hardly couple, so they would be paramagnetic at all but the lowest temperatures.", "The gap depends on the order: in r²SCAN+rVV10 and on the same k-points, another state, with opposed spins and no net moment, has a gap that is 0.06 eV wider."]}, "run_times": {"this_property": ["Our DFT code, r²SCAN+rVV10 single point with density of states (53 atoms, 4×4×4 k-mesh, 392-point k-mesh for the density of states, spin-polarised): 4.1 min on 16 vCPUs (Intel Xeon)."]}}